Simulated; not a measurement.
{"subject": "A step of wet etching: the Si–N bond of Si(OH)₃–NH₂, attacked in water by H₃PO₄, with 4 further water molecules", "context": "The cluster is a free molecule that stands for one site of silicon nitride, with no lattice to hold it. The etchant is met in hot phosphoric acid. Clusters and etchants are crossed systematically, so this needn't be a workable etch, and one step's rate isn't a film's etch rate.", "cluster_smiles": "O[Si:1](O)(O)[NH2:2]", "etchant_smiles": "[OH:3]P(O)(O)=O", "numbered_atoms": "1 is the centre, 2 leaves it, and 3 or an atom like it attacks. Protons on N, O, S and halogens are free to move, so the names are of the starting forms.", "total_charge": 0, "method": {"search": "A learned potential (OrbMol-v2), with a correction for the solvent that we fitted to DFT, searched at random for the complexes, intermediates and saddles, with protons passing directly or by way of the other molecules. It kept only paths on which the named etchant breaks the named bond, though a water may bind the centre too, and which leave the cluster's other bonds whole. So an attack by another of the molecules, on another bond or on a capping group may be faster. Most of that search ran on a quicker network that we taught to copy the potential, which then refined the lowest. All structures are closed shells, so no path by way of radicals, or of the solid's own electrons and holes, was searched.", "structures_and_vibrations": "B3LYP-D4 in PySCF, in a C-PCM continuum of water with SMD's radii (but at least 2 Å for metals), then converged the lowest candidates, followed each saddle downhill to both its ends by relaxations in short steps, and gave the vibrations, by differences of its forces. Its basis is def2-SVP on H to F, and def2-TZVP on heavier atoms without the main groups' f functions, with diffuse functions on N, chalcogens and halogens. Every structure, vibration and energy here is from DFT or beyond. ", "energies": "Final energies are single points by PySCF, in the def2-TZVPD basis with density fitting, in SMD's continuum of water at 25 °C, with SMD18's radii for Br and I and at least 2 Å for each metal. Elements past Kr have def2's scalar-relativistic core potentials, and there is no other relativity, no spin–orbit coupling and no counterpoise correction. The second continuum is C-PCM, with 1.2 times the van der Waals radii (1.32 Å for H, and at least 2.4 Å for metals) and no surface tensions. The values in a vacuum are on the same structures. There most ions with two or more negative charges don't bind their last electrons, which only the basis holds in. CCSD(T) is a composite estimate of its basis limit in a vacuum, with ωB97M-V's solvation energy added: Hartree–Fock in quadruple zeta, MP2's correlation extrapolated from triple and quadruple zeta (both by PySCF), and Psi4's DLPNO-CCSD(T) less its local MP2 in triple zeta, with its normal cut-offs, but for a tight one on pairs and looser ones on triples. The bases are jun-cc-pV(n+d)Z for H, B to F and Al to Cl, cc-pwCVnZ for the d block, and aug-cc-pwCVnZ less its highest diffuse shell for the heavier p block, with core potentials from Cu on. The d block's outer cores and the heavier p block's d shells are correlated, and other cores are frozen. On 14 small reactions of ours, the local approximation was 0.014 eV (0.6% of their mean size) from canonical CCSD(T) on average, and at most 0.04 eV (3%), and bound every complex a little too weakly.", "charges_and_bond_orders": "Charges, Wiberg's bond orders (both in intrinsic atomic orbitals) and frontier levels are ωB97M-V's in SMD. Atoms are numbered by their lines in that point's own structure, and angles are in degrees.", "free_energies": "A free energy adds to each method's energy the zero-point and thermal terms of a rigid rotor and harmonic oscillator, with Grimme's free-rotor entropy for soft modes, at 1 mol/L. Each state is the lowest arrangement that was found for it, with no symmetry number or entropy of conformers, so values are for one bond. Changes of conformer and of hydrogen bonds, the moves of protons away from an intermediate's centre or within the reactants' and products' complexes, and a metal's uptake of water are all taken to be fast.", "barriers_and_rates": "The barrier is the largest rise in free energy along the path, from the separate reactants, their complex, or any intermediate that is reached before that rise's top. B3LYP-D4, with estimated thermal terms, judges which minima off the path are so reached. But where such a minimum seemed deep enough to raise the barrier, and its way in lay within about 30 kJ/mol of that top, ωB97M-V at 25 °C settles it for all methods. Every method's barrier is along the path that is lowest by ωB97M-V, which needn't be its own lowest. Rates are Eyring's, with no tunnelling or recrossing. The continuum is that of pure water at 25 °C at every temperature, which is a rough stand-in for a hot or concentrated bath, and its own entropy is counted in the energy. Bringing molecules together costs a gas's entropy here, so a barrier from the separate reactants probably grows too fast with temperature, by roughly 15 kJ/mol in 100 K, and these rates give no reliable activation energy."}, "known_errors": "These calculations missed their check against measurements, in every method. On 31 measured rates of molecules in water, ωB97M-V's barriers are 13 kJ/mol (17%) off on average, which is over a hundredfold in rate. It orders 49 of 53 clearly different pairs of molecules' rates rightly, but its differences are about as far off as the measured ones are large. Against 19 etch rates of Si, Ge and their compounds, each taken as one site's barrier, it's 27 kJ/mol (30%) off, and orders only 16 of 21 clear pairs rightly, so it doesn't predict selectivities. Its 22 activation energies are 30 kJ/mol (51%) too low on average. No molecule tested an oxidation, fluoride's attack on Si, or any bond of Si or Ge but Si–O, and nothing tested HfO₂, ZrO₂, a low-k film or any III–V compound but AlN. For Si–N bonds, ωB97M-V's barriers are 38 kJ/mol (40%) too low on average against six etch rates of silicon nitride, and they wrongly make it faster than silica in dilute HF. In our own tests, three new searches in place of the one, with an earlier and less thorough way of following them up, moved 102 barriers by 4 kJ/mol (6%) on average, 13 of them by over 10, and by at most 26. Converging and vibrating the structures again in a triple-zeta basis on every atom moved 21 smaller cases' barriers by 1.2 kJ/mol (1.4%) on average, and by at most 4. The forces leave out the grid's response. Adding it, on a finer grid, moved 34 structures' free energies by 0.3 kJ/mol on average (0.4% of a typical barrier), and by at most 3.", "separate_reactants": {"about": "The zero of every level is the cluster alone at 1 mol/L, and the etchant together with its waters at 1 mol/L, each in the continuum.", "cluster": {"centre": "Si2", "centre's_charge": 1.91, "centre's_neighbours": [{"atoms": "Si2–N1", "group": "NH₂, which leaves", "length_ang": 1.694, "bond_order": 0.83, "charge": -1.07, "hydrogen_bonds_accepted": 0}, {"atoms": "Si2–O3", "group": "OH", "length_ang": 1.649, "bond_order": 0.73, "charge": -0.92, "hydrogen_bonds_accepted": 0, "angle_from_the_leaving_atom": 118}, {"atoms": "Si2–O4", "group": "OH", "length_ang": 1.646, "bond_order": 0.74, "charge": -0.92, "hydrogen_bonds_accepted": 0, "angle_from_the_leaving_atom": 104}, {"atoms": "Si2–O5", "group": "OH", "length_ang": 1.644, "bond_order": 0.73, "charge": -0.92, "hydrogen_bonds_accepted": 0, "angle_from_the_leaving_atom": 111}], "highest_filled_eV": -10.012, "lowest_empty_eV": 0.642}, "etchant_with_its_waters": {"molecules": "H₃PO₄ + 4 H₂O", "highest_filled_eV": -11.133}}, "mechanism": "associative: the centre takes a new group, and the bond breaks afterwards", "lowest_path_found": [{"point": "the reactants' complex", "molecules": "SiH₆NO₃⁺ + H₂PO₄⁻ + 4 H₂O", "free_energy_at_25_C_kJ_per_mol": {"ωB97M-V": -6.4, "PBE0-D3(BJ)": -19.6, "r²SCAN-D4": -20.5, "LC-ωPBE-D3(BJ)": -11.6, "ωB97M-V in C-PCM": -6.8}, "energy_without_thermal_terms_by_ωB97M-V_kJ_per_mol": -76.5, "centre": "Si2", "centre's_charge": 1.95, "centre's_neighbours": [{"atoms": "Si2–N5", "group": "NH₃, which leaves", "length_ang": 1.831, "bond_order": 0.53, "charge": -0.82, "hydrogen_bonds_accepted": 0}, {"atoms": "Si2–O1", "group": "OH", "length_ang": 1.621, "bond_order": 0.79, "charge": -0.9, "hydrogen_bonds_accepted": 0, "angle_from_the_leaving_atom": 109}, {"atoms": "Si2–O3", "group": "OH", "length_ang": 1.604, "bond_order": 0.83, "charge": -0.94, "hydrogen_bonds_accepted": 0, "angle_from_the_leaving_atom": 105}, {"atoms": "Si2–O4", "group": "OH", "length_ang": 1.61, "bond_order": 0.81, "charge": -0.93, "hydrogen_bonds_accepted": 0, "angle_from_the_leaving_atom": 106}]}, {"point": "saddle 1", "what": "Between the two ends of its descents, Si2–O10 forms.", "unstable_mode_per_cm": "49i", "that_mode_mostly_changes": ["Si2–O10"], "free_energy_at_25_C_kJ_per_mol": {"ωB97M-V": 3.0, "PBE0-D3(BJ)": -3.2, "r²SCAN-D4": -8.0, "LC-ωPBE-D3(BJ)": 2.0, "ωB97M-V in C-PCM": 1.6}, "energy_without_thermal_terms_by_ωB97M-V_kJ_per_mol": -71.3, "centre": "Si2", "centre's_charge": 1.92, "centre's_neighbours": [{"atoms": "Si2–N5", "group": "NH₃, which leaves", "length_ang": 1.839, "bond_order": 0.54, "charge": -0.78, "hydrogen_bonds_accepted": 0}, {"atoms": "Si2–O1", "group": "OH", "length_ang": 1.631, "bond_order": 0.76, "charge": -0.92, "hydrogen_bonds_accepted": 0, "angle_from_the_leaving_atom": 99}, {"atoms": "Si2–O3", "group": "OH", "length_ang": 1.611, "bond_order": 0.82, "charge": -0.94, "hydrogen_bonds_accepted": 0, "angle_from_the_leaving_atom": 101}, {"atoms": "Si2–O4", "group": "OH", "length_ang": 1.611, "bond_order": 0.81, "charge": -0.93, "hydrogen_bonds_accepted": 0, "angle_from_the_leaving_atom": 100}, {"atoms": "Si2–O10", "group": "O(P)", "length_ang": 2.801, "bond_order": 0.07, "charge": -1.04, "hydrogen_bonds_accepted": 2, "angle_from_the_leaving_atom": 167}]}, {"point": "intermediate 1", "what": "an adduct", "molecules": "SiH₈PNO₇ + 4 H₂O", "free_energy_at_25_C_kJ_per_mol": {"ωB97M-V": -28.3, "PBE0-D3(BJ)": -30.2, "r²SCAN-D4": -34.4, "LC-ωPBE-D3(BJ)": -30.2, "ωB97M-V in C-PCM": -26.1}, "energy_without_thermal_terms_by_ωB97M-V_kJ_per_mol": -110.6, "centre": "Si2", "centre's_charge": 1.86, "centre's_neighbours": [{"atoms": "Si2–N5", "group": "NH₃, which leaves", "length_ang": 1.95, "bond_order": 0.43, "charge": -0.77, "hydrogen_bonds_accepted": 0}, {"atoms": "Si2–O1", "group": "OH", "length_ang": 1.668, "bond_order": 0.7, "charge": -0.92, "hydrogen_bonds_accepted": 0, "angle_from_the_leaving_atom": 86}, {"atoms": "Si2–O3", "group": "OH", "length_ang": 1.657, "bond_order": 0.73, "charge": -0.94, "hydrogen_bonds_accepted": 0, "angle_from_the_leaving_atom": 88}, {"atoms": "Si2–O4", "group": "OH", "length_ang": 1.655, "bond_order": 0.73, "charge": -0.94, "hydrogen_bonds_accepted": 0, "angle_from_the_leaving_atom": 88}, {"atoms": "Si2–O10", "group": "O(P)", "length_ang": 1.841, "bond_order": 0.47, "charge": -0.97, "hydrogen_bonds_accepted": 1, "angle_from_the_leaving_atom": 176}]}, {"point": "saddle 2", "what": "Between the two ends of its descents, Si2–N5 breaks.", "unstable_mode_per_cm": "92i", "that_mode_mostly_changes": ["Si2–N5"], "free_energy_at_25_C_kJ_per_mol": {"ωB97M-V": -7.0, "PBE0-D3(BJ)": -6.5, "r²SCAN-D4": -12.9, "LC-ωPBE-D3(BJ)": -2.8, "ωB97M-V in C-PCM": -13.6}, "energy_without_thermal_terms_by_ωB97M-V_kJ_per_mol": -73.7, "centre": "Si2", "centre's_charge": 1.92, "centre's_neighbours": [{"atoms": "Si2–N5", "group": "NH₃, which leaves", "length_ang": 2.659, "bond_order": 0.15, "charge": -0.84, "hydrogen_bonds_accepted": 0}, {"atoms": "Si2–O1", "group": "OH", "length_ang": 1.624, "bond_order": 0.79, "charge": -0.93, "hydrogen_bonds_accepted": 0, "angle_from_the_leaving_atom": 77}, {"atoms": "Si2–O3", "group": "OH", "length_ang": 1.646, "bond_order": 0.72, "charge": -0.88, "hydrogen_bonds_accepted": 1, "angle_from_the_leaving_atom": 80}, {"atoms": "Si2–O4", "group": "OH", "length_ang": 1.645, "bond_order": 0.73, "charge": -0.87, "hydrogen_bonds_accepted": 1, "angle_from_the_leaving_atom": 80}, {"atoms": "Si2–O10", "group": "O(P)", "length_ang": 1.675, "bond_order": 0.62, "charge": -0.98, "hydrogen_bonds_accepted": 0, "angle_from_the_leaving_atom": 176}]}, {"point": "the products' complex", "molecules": "SiH₄PO₇⁻ + NH₄⁺ + 4 H₂O", "free_energy_at_25_C_kJ_per_mol": {"ωB97M-V": -66.8, "PBE0-D3(BJ)": -73.7, "r²SCAN-D4": -77.4, "LC-ωPBE-D3(BJ)": -68.1, "ωB97M-V in C-PCM": -69.1}, "energy_without_thermal_terms_by_ωB97M-V_kJ_per_mol": -142.3, "centre": "Si2", "centre's_charge": 1.95, "centre's_neighbours": [{"atoms": "Si2–N5", "group": "NH₄, which leaves", "length_ang": 3.656, "bond_order": 0, "charge": -0.61, "hydrogen_bonds_accepted": 0}, {"atoms": "Si2–O1", "group": "OH", "length_ang": 1.625, "bond_order": 0.78, "charge": -0.94, "hydrogen_bonds_accepted": 0}, {"atoms": "Si2–O3", "group": "OH", "length_ang": 1.643, "bond_order": 0.72, "charge": -0.91, "hydrogen_bonds_accepted": 1}, {"atoms": "Si2–O4", "group": "OH", "length_ang": 1.616, "bond_order": 0.81, "charge": -0.94, "hydrogen_bonds_accepted": 0}, {"atoms": "Si2–O10", "group": "O(P)", "length_ang": 1.646, "bond_order": 0.67, "charge": -1.0, "hydrogen_bonds_accepted": 0}]}], "barrier": {"at_25_C_kJ_per_mol": {"ωB97M-V": 21.3, "PBE0-D3(BJ)": 23.6, "r²SCAN-D4": 21.5, "LC-ωPBE-D3(BJ)": 27.4, "ωB97M-V in C-PCM": 12.5}, "range_over_the_methods_kJ_per_mol": 14.9, "that_range_as_percent_of_ωB97M-V's_barrier": 70, "by_ωB97M-V_it_runs": "from intermediate 1 to saddle 2", "its_parts_by_ωB97M-V_kJ_per_mol": {"energy_in_a_vacuum": -0.5, "the_continuum": 37.4, "zero_point_energy": -12.3, "thermal_enthalpy": 2.3, "minus_T_times_entropy": -5.5}, "the_same_rise_by_the_structures'_B3LYP-D4_kJ_per_mol": 14.6}, "rates": [{"celsius": 25, "barrier_by_ωB97M-V_kJ_per_mol": 21.3, "log10_of_the_rate_per_second_with_1_mol_per_L_of_etchant": {"ωB97M-V": 9.1, "PBE0-D3(BJ)": 8.7, "r²SCAN-D4": 9.0, "LC-ωPBE-D3(BJ)": 8.0, "ωB97M-V in C-PCM": 10.6}}, {"celsius": 80, "barrier_by_ωB97M-V_kJ_per_mol": 20.4, "log10_of_the_rate_per_second_with_1_mol_per_L_of_etchant": {"ωB97M-V": 9.9, "PBE0-D3(BJ)": 9.5, "r²SCAN-D4": 9.8, "LC-ωPBE-D3(BJ)": 9.0, "ωB97M-V in C-PCM": 10.9}}, {"celsius": 160, "barrier_by_ωB97M-V_kJ_per_mol": 32.1, "log10_of_the_rate_per_second_with_1_mol_per_L_of_etchant": {"ωB97M-V": 9.1, "PBE0-D3(BJ)": 9.8, "r²SCAN-D4": 10.4, "LC-ωPBE-D3(BJ)": 9.2, "ωB97M-V in C-PCM": 9.3}}], "net_reaction": {"about": "That bond's reaction with the neutral reagent, between separate molecules in the continuum with no explicit water, each at 1 mol/L but for water, which is pure. Against eight measured equilibria, ωB97M-V's net reactions are 28 kJ/mol (109%) too favourable for the four in which HF replaces a borate's OH, and 6 (47%) off on average for the rest.", "smiles": "N[Si](O)(O)O + O=P(O)(O)O >> N + O=P(O)(O)O[Si](O)(O)O", "free_energy_at_25_C_kJ_per_mol": {"ωB97M-V": -37.0, "PBE0-D3(BJ)": -35.3, "r²SCAN-D4": -38.9, "LC-ωPBE-D3(BJ)": -35.6, "CCSD(T)": -39.1, "ωB97M-V in C-PCM": -44.4}, "energy_without_thermal_terms_by_ωB97M-V_kJ_per_mol": -47.6}, "starts_in_the_search": 10421, "series": ["Si–NH₂, with NH₂ or OH on the centre, in which what changes is the number of OH groups on the centre", "Si(OH)₃ bound to N, in which what changes is the group that leaves", "M(OH)₃–NH₂, in which what changes is the element M", "Si(OH)₃–NH₂ with each etchant"], "structures_ang": {"the separate cluster": ["N -0.417 1.092 0.897", "Si 0.075 -0.104 -0.197", "O 1.586 -0.743 -0.027", "O -1.065 -1.280 -0.042", "O 0.206 0.508 -1.717", "H -0.840 0.843 1.788", "H 0.068 1.985 0.951", "H 1.810 -1.150 0.822", "H -0.874 -2.156 -0.409", "H -0.549 1.004 -2.066"], "the reactants' complex": ["O -3.885 -1.350 -2.096", "Si -2.699 -0.648 -1.242", "O -2.402 0.848 -1.738", "O -3.056 -0.898 0.308", "N -1.142 -1.563 -1.541", "O 1.328 2.200 0.835", "P 0.928 1.345 -0.444", "O 2.247 1.386 -1.314", "O -0.169 2.013 -1.230", "O 0.611 -0.084 -0.013", "O 4.286 0.093 -0.299", "O 2.611 -1.654 0.941", "O -0.520 2.223 2.716", "O -1.101 -0.375 2.029", "H -0.859 1.304 2.596", "H -1.523 1.319 -1.526", "H -2.377 -0.714 1.019", "H -0.362 -1.090 -1.004", "H -0.864 -1.568 -2.531", "H 0.616 2.248 1.548", "H -3.999 -1.138 -3.035", "H -0.371 -0.331 1.354", "H -0.866 -1.091 2.640", "H 3.049 0.916 -0.913", "H 1.837 -1.141 0.594", "H 4.767 0.610 0.366", "H -1.268 2.803 2.504", "H 3.798 -0.605 0.211", "H -1.177 -2.544 -1.236", "H 2.564 -2.516 0.500"], "saddle 1": ["O -2.429 -1.263 0.099", "Si -2.097 -0.486 -1.296", "O -2.536 1.061 -1.389", "O -0.744 -0.918 -2.058", "N -3.356 -1.283 -2.372", "O 0.102 2.404 2.262", "P -0.146 1.861 0.793", "O 1.261 2.120 0.081", "O -1.234 2.699 0.173", "O -0.420 0.371 0.779", "O 1.629 0.263 -1.785", "O 1.470 -1.181 1.815", "O 1.903 0.936 3.527", "O 3.039 -1.528 -0.390", "H 1.818 0.089 3.024", "H -2.080 1.750 -0.806", "H 0.129 -0.448 -1.943", "H -3.214 -2.299 -2.456", "H -3.345 -0.907 -3.330", "H 0.785 1.877 2.784", "H -1.858 -0.912 0.813", "H 2.533 -1.458 0.459", "H 3.941 -1.246 -0.174", "H 1.437 1.478 -0.667", "H 0.715 -0.665 1.411", "H 2.056 0.501 -2.623", "H 1.647 0.721 4.437", "H 2.228 -0.402 -1.339", "H -4.313 -1.151 -2.018", "H 1.076 -1.983 2.190"], "intermediate 1": ["O -2.244 -1.331 0.372", "Si -1.835 -0.285 -0.862", "O -2.743 1.074 -1.128", "O -0.673 -0.717 -1.958", "N -3.118 -1.265 -1.956", "O -0.094 2.234 2.070", "P -0.191 2.018 0.518", "O 1.292 2.152 0.002", "O -1.137 3.012 -0.066", "O -0.618 0.549 0.239", "O 1.893 0.343 -1.753", "O 1.154 -1.255 1.488", "O 1.671 0.751 3.271", "O 3.139 -1.585 -0.374", "H 1.553 -0.083 2.754", "H -2.349 1.910 -0.791", "H 0.226 -0.337 -1.847", "H -2.877 -2.257 -2.039", "H -3.167 -0.891 -2.908", "H 0.597 1.674 2.565", "H -1.819 -1.146 1.221", "H 2.483 -1.543 0.364", "H 3.985 -1.326 0.021", "H 1.560 1.487 -0.717", "H 0.498 -0.698 1.012", "H 2.344 0.601 -2.571", "H 1.416 0.532 4.181", "H 2.457 -0.357 -1.320", "H -4.066 -1.221 -1.571", "H 0.665 -2.040 1.781"], "saddle 2": ["O -1.317 0.305 -1.124", "Si -0.871 -0.591 0.154", "O -0.297 -2.100 -0.168", "O -1.783 -0.414 1.512", "N -3.123 -1.769 -0.625", "O 1.471 1.337 2.681", "P 1.369 1.340 1.119", "O 2.847 1.075 0.683", "O 0.767 2.573 0.539", "O 0.572 0.053 0.710", "O 2.876 0.512 -1.815", "O 0.530 2.030 -2.118", "O -0.828 0.872 3.763", "O 2.035 -2.101 -1.744", "H -1.346 1.676 3.922", "H -0.939 -2.742 -0.506", "H -2.685 -0.765 1.494", "H -2.993 -2.054 -1.599", "H -3.849 -1.048 -0.641", "H 0.575 1.207 3.157", "H -0.660 0.920 -1.539", "H 2.706 -2.649 -1.308", "H 1.245 -2.159 -1.163", "H 2.931 0.860 -0.326", "H 0.630 2.471 -1.239", "H 2.576 -0.432 -1.830", "H -1.276 0.416 3.011", "H 2.100 1.034 -2.117", "H -3.525 -2.575 -0.138", "H 0.263 2.717 -2.747"], "the products' complex": ["O -1.155 -0.729 2.481", "Si -0.676 0.758 2.037", "O 0.839 0.984 2.630", "O -1.675 1.897 2.598", "N 2.373 -0.754 0.700", "O -2.588 1.056 -1.095", "P -1.208 0.480 -1.014", "O -1.067 -1.007 -1.240", "O -0.282 1.288 -2.026", "O -0.543 0.838 0.398", "O -3.573 2.579 0.876", "O 0.054 -2.407 0.740", "O 0.901 -2.043 -2.798", "O 2.156 0.194 -1.985", "H -0.763 -1.482 1.968", "H 2.886 0.541 -2.521", "H -2.422 2.202 2.002", "H 1.657 -1.511 0.719", "H 3.297 -1.136 0.923", "H 2.386 -0.327 -0.252", "H 1.217 1.877 2.619", "H -3.243 2.063 0.091", "H -0.392 -2.006 -0.056", "H -3.513 3.510 0.614", "H 2.112 -0.046 1.405", "H 0.622 -2.064 -3.725", "H 0.665 0.966 -2.048", "H 0.118 -1.700 -2.296", "H -0.048 -3.367 0.666", "H 1.865 -0.655 -2.412"]}, "run_times": ["search by a learned potential (OrbMol-v2) plus a model of solvation (30 atoms): 848 s on 32 vCPUs (AMD EPYC).", "convergence of saddles, with the descents to their ends, by B3LYP-D4 in C-PCM water, in PySCF, 2 runs (30 atoms): 655 to 970 s each on 16 vCPUs (AMD EPYC).", "relaxation of the lowest candidates by B3LYP-D4 in C-PCM water, in PySCF, 3 runs (30 atoms): 482 to 552 s each on 16 vCPUs (AMD EPYC, Intel Xeon).", "vibrations by B3LYP-D4 in C-PCM water, in PySCF, 5 runs (30 atoms): 661 to 916 s each on 32 vCPUs (AMD EPYC).", "search by a learned potential (OrbMol-v2) plus a model of solvation, 3 runs (4 to 10 atoms): 14 to 237 s each on 4 vCPUs (AMD EPYC).", "relaxation of the lowest candidates by B3LYP-D4 in C-PCM water, in PySCF, 3 runs (4 to 10 atoms): 19 to 100 s each on 4 vCPUs (AMD EPYC, Intel Xeon).", "vibrations by B3LYP-D4 in C-PCM water, in PySCF, 3 runs (4 to 10 atoms): 12 to 106 s each on 4 vCPUs (AMD EPYC).", "search by a learned potential (OrbMol-v2) plus a model of solvation, 2 runs (14 to 20 atoms): 189 to 636 s each on 16 vCPUs (AMD EPYC, Intel Xeon).", "relaxation of the lowest candidates by B3LYP-D4 in C-PCM water, in PySCF, 2 runs (14 to 20 atoms): 173 to 182 s each on 8 vCPUs (AMD EPYC, Intel Xeon).", "vibrations by B3LYP-D4 in C-PCM water, in PySCF, 2 runs (14 to 20 atoms): 196 to 343 s each on 16 vCPUs (AMD EPYC).", "def2-TZVPD single points in PySCF, in four functionals in SMD water, and in ωB97M-V also in C-PCM and a vacuum, 5 runs (30 atoms): 842 to 1,026 s each on 8 vCPUs (AMD EPYC, Intel Xeon).", "def2-TZVPD single points in PySCF, in four functionals in SMD water, and in ωB97M-V also in C-PCM and a vacuum, 5 runs (4 to 20 atoms): 14 to 464 s each on 4 vCPUs (AMD EPYC, Intel Xeon)."]}